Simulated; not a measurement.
{"formula": "Pt4Cu5Ag", "space_group": "Pmmm", "property": "orbital make-up of the electronic states", "method": {"name": "r²SCAN, with Löwdin's projections of the states", "program": "our DFT code", "known_error": "In our tests on 61 crystals, our DFT code and VASP agreed within 0.05 eV on a centre and 1 point on a share nine times in ten, but another choice of orbitals often changes a share by 10 to 60% of itself, and typically moves a centre by 0.1 eV, or by 0.3 for an early metal's d and 0.7 for a metal's p."}, "notes": ["Our DFT code projects the states on free atoms' orbitals, made orthogonal by Löwdin's method, and our own script averages over energy, so counts and shares are approximate.", "A shell's centre is the mean energy of the middle 80% of its filled states, over all its element's atoms, and its marks are the means around their 10% and 90% points. Its count includes its share of the bonds, so a formally empty shell has one too.", "Energies are from the Fermi level, and states are counted down to −12 eV. A shell may have gaps between its marks, so its centre is a mean and needn't be a level. Weight in a distant band can pull a mark far out, and the centre too.", "Densities of states are of both spins, and are converged to about 5%, except beside narrow peaks and in dips. Those at the Fermi level are averaged over about 0.1 eV, so beside a steep edge they take in its tail.", "The rest of the states lies in shells that aren't named, such as most elements' outer s, or in no orbital, as between the atoms. Most metals' empty p shells aren't projected on, so their neighbours' counts and shares take in part of that weight.", "These states are calculated without spin–orbit coupling, which would split Pt 5d."], "structure": {"cell": {"a": 2.76, "b": 3.565, "c": 13.876}, "sites": [["Pt", "2q", 0, 0, 0.0985], ["Pt", "2q", 0, 0, 0.2971], ["Cu", "1f", 0.5, 0.5, 0], ["Cu", "2t", 0.5, 0.5, 0.1973], ["Cu", "2t", 0.5, 0.5, 0.3917], ["Ag", "1c", 0, 0, 0.5]], "relaxed_in": "r²SCAN", "starting_structure": "a calculated one from the Alexandria database"}, "values": {"filled_shells": {"Pt 5d": {"electrons_per_atom": 9.2, "centre_eV": -2.98, "lower_mark_eV": -5.4, "upper_mark_eV": -0.6}, "Cu 3d": {"electrons_per_atom": 9.7, "centre_eV": -2.34, "lower_mark_eV": -4.2, "upper_mark_eV": -1.0}, "Ag 4d": {"electrons_per_atom": 9.8, "centre_eV": -4.89, "lower_mark_eV": -6.1, "upper_mark_eV": -2.8}}, "states_at_the_fermi_level_per_eV_per_atom": 0.52, "mean_states_per_eV_per_atom_in_ranges_from_the_fermi_level": {"−1.5 to 0 eV": 1.54, "−0.3 to 0 eV": 1.0, "0 to 0.3 eV": 0.39, "0 to 1.5 eV": 0.27}, "shares_at_the_fermi_level_percent": {"Pt 5d": 49, "Cu 3d": 26, "Ag 4d": 1, "the rest": 24}, "states_at_the_fermi_level_per_eV_per_atom_of_its_element": {"Pt 5d": 0.64, "Cu 3d": 0.27, "Ag 4d": 0.044}}, "ground_state": {"method": "r²SCAN", "program": "our DFT code", "energy_above_hull_meV_per_atom": 44, "magnetic_order": "none"}, "notes_on_the_results": {"notes": ["Within 1.5 eV of the Fermi level the density of states, per eV and atom and averaged over about 0.1 eV, is highest (2.35) at −1.35 eV. Within 1.5 eV of the Fermi level it is lowest (0.21) at +1.30 eV."]}, "run_times": {"this_property": ["Our DFT code, r²SCAN single point with density of states (10 atoms, 390 k-points, 2,160-point k-mesh for the density of states): 37 s on 16 vCPUs (AMD EPYC)."]}}